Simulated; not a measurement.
{"formula": "CdAlSbSe", "space_group": "R3m", "property": "effective masses", "method": {"name": "r²SCAN+rVV10 without spin–orbit coupling or phonons, as the bare bands' conductivity masses, averaged over each edge's carriers at 300 K", "program": "The DFT code and BoltzTraP2 26.3.1", "known_error": "In our tests against HSE06 with spin–orbit coupling, r²SCAN's mean masses were 8% off for the electrons of 12 semiconductors and 13% off for the holes of nine, which were mostly too light."}, "notes": ["A carrier's mass is the harmonic mean over directions.", "The distance to the next band is the least at one k-point, among the states within 0.1 eV of the edge.", "Spin–orbit coupling on its heavy atoms can change the masses markedly.", "Spin–orbit coupling splits a degenerate valence top, and can make the holes' density-of-states mass lighter.", "The remaining notes are on the crystal's structure and ground state.", "Without spin–orbit coupling, a narrow gap in r²SCAN+rVV10 of a compound of Sb, Te, Hg or Tl can be too wide as well as too narrow.", "With spin–orbit coupling a gap in r²SCAN+rVV10 is usually too narrow, so it needn't be nearer the real one than the gap without."], "structure": {"cell": {"a": 4.331, "c": 21.154}, "sites": [["Cd", "3a", 0, 0, 0], ["Al", "3a", 0, 0, 0.4951], ["Sb", "3a", 0, 0, 0.8693], ["Se", "3a", 0, 0, 0.3805]], "relaxed_in": "r²SCAN+rVV10", "starting_structure": "a calculated one, made by putting other elements into a structure from the Materials Project or the Crystallography Open Database and relaxing it with the learned potential PET-OMat"}, "values": {"electron_mass_mₑ": 0.14, "electron_masses_by_direction_mₑ": {"in the ab plane": 0.16, "along c": 0.11}, "electron_density_of_states_mass_mₑ": 0.13, "effective_density_of_conduction_states_at_300_K_per_cm3": 1.2e+18, "conduction_bottom_at": "Γ", "distance_to_the_next_conduction_band_eV": 1.42, "hole_mass_mₑ": 0.43, "hole_masses_by_direction_mₑ": {"in the ab plane": 0.31, "along c": 1.9}, "hole_density_of_states_mass_mₑ": 1.0, "effective_density_of_valence_states_at_300_K_per_cm3": 2.6e+19, "valence_top_at": "Γ", "distance_to_the_next_valence_band_eV": 0.0}, "ground_state": {"method": "r²SCAN+rVV10", "program": "dft", "energy_above_hull_meV_per_atom": 0, "magnetic_order": "none"}, "notes_on_the_results": {"notes": ["Two bands meet at the valence top."]}, "run_times": {"this_property": ["r²SCAN+rVV10 single point with band energies, 6 runs (4 atoms, 196 k-points): from 16 s (bands at 58 k-points) to 37 s (bands at 320 k-points) on 4 vCPUs (AMD EPYC), summing to 2.9 min.", "BoltzTraP2, band interpolation and Boltzmann transport (4 atoms, 3 bands, 569 irreducible k-points): 24 s on 4 vCPUs (Intel Xeon).", "Together these used 13 vCPU-minutes."]}}